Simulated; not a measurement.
{"material": "amorphous SiO₂/largely crystalline HfO₂ with an oxide layer of 75% Pr and 25% Sc", "family": "dipole layers between amorphous silica and largely crystalline hafnia", "design": {"dopant": "Pr", "codopant": "Sc", "share": 25}, "added_cations_1e14_per_cm2": {"Pr": 5.44, "Sc": 1.81}, "method": "Learned potentials made this structure. NEP89 quenched the two films, and PET-MAD relaxed them, and then, with every mass set to 25 u, melted the middle of the stack at 5000 K, held it at 3200 K for 4.5 ps, cooled it to 1400 K in 9 ps and then to 100 K, and relaxed it. r²SCAN in our DFT code at 500 eV (PAW, Γ point, dipole correction) then relaxed it for up to 12 steps, towards 0.12 eV/Å. Atoms tagged 0 stayed where the potentials put them, and those tagged 2 moved as one body. The undoped stacks' and crystalline oxides' values were calculated beforehand in our DFT code, with the same PAW files. A threshold shift is the vacuum step of a blank, which is the same stack with a layer of HfO₂, less this stack's. The learned potential is poor for open 4f shells, so it melted La in place of Pr, and only the DFT relaxation tells the two apart. There Pr is trivalent, with its 4f electrons held in the core, so their levels are left out of the gap.", "check_against_measurements": "This method missed its check: for six elements, differences between mean shifts were 0.32 V off, where 0.25 was allowed and predicting no change gives 0.44. That supports a large change's direction, and not its size. The other quantities are unchecked. No measured shift was compared for Pr. Measured with Sc alone, in other stacks: −0.05 V for a whole film of its oxide, with fixed charge taken out (Adachi et al., ECS Transactions 11(4), 157, 2007).", "limits": "There is no silicon channel, gate metal or fixed charge, and the layer was put at the interface by hand. The potentials have no explicit long-range electrostatics. PET-MAD's energies favour large dipoles more than r²SCAN's do, so it probably exaggerates differences between layers. The slab's free faces can set its gap. The melt's height is fixed by an assumed volume for each oxide, which the added thickness mostly repeats.", "note": "This is one small glass. Its step scatters from glass to glass by 0.6 to 1.2 V, depending on the layer, so only the mean of many is a prediction. A state's shares are as our DFT code divides it among the atoms, and another division would give other shares.", "caution": "Some of these results are doubtful; see the notes after them.", "zero_of_the_shifts": "The blank only adds HfO₂ to HfO₂, which should shift nothing, yet its vacuum step lies 0.26 ± 0.05 V from that of the stack with no layer, for an unknown cause. So the zero of these shifts is unsure by about that much, and those from the blank were mostly more negative than the measured ones.", "threshold_shift_of_all_cells_V": {"mean": -0.651, "standard_error": 0.072, "cells": 128, "mean_from_the_stack_with_no_layer": -0.387}, "r2SCAN": {"vacuum_step_hafnia_less_silica_eV": -0.982, "slab_gap_eV": 4.133, "highest_filled_state_shares": {"O": 0.93, "Si": 0.0, "Hf": 0.05, "Sc": 0.0, "Pr": 0.01}, "lowest_empty_state_shares": {"O": 0.42, "Si": 0.0, "Hf": 0.54, "Sc": 0.0, "Pr": 0.04}, "threshold_shift_V": -0.537, "largest_force_left_eV_per_angstrom": 0.078, "dopants": {"Pr": {"effective_coordination_number": 6.08, "oxygen_bond_angstrom": 2.449, "share_of_its_oxygens_on_Si": 0.36, "share_of_its_oxygens_on_Hf": 0.83}, "Sc": {"effective_coordination_number": 4.97, "oxygen_bond_angstrom": 2.089, "share_of_its_oxygens_on_Si": 0.33, "share_of_its_oxygens_on_Hf": 0.67}}, "Si_O_Si_bridges": 40, "oxygens_on_one_Si": 16, "O_O_bonds": 0}, "structure_from_the_learned_potentials": {"cell_angstrom": [10.5, 10.5, 29.0], "elements": "O Si O Si O O O Si O O Si Si O O Si Si O Si O Si O O O O O O Si O O Si Si O Si O O O O O O O O O Si O Si Si Si Si O O O O O O O O Si Si O O O O Si Si O O Si O O O O Si O O Hf O Hf O O O O O O O Hf Hf O Hf O O O O O O O O O O O Hf O Hf O O O Hf Hf O Hf O Hf O O O O Hf O O O O O Hf Hf Hf O Hf O Hf O O O O O Hf Hf O Hf Hf Hf O Hf O Hf O O Sc Pr Pr Pr O Pr O O O O O O Sc O O Pr O O Pr", "tags": "10011010111001110001011000111001110010000001100101111000100010110011111012112111111111122212211122222221211122212221212122211111222121122221112211111111111111111111", "positions_angstrom": [[8.698, 0.649, 13.008], [8.084, 5.656, 6.59], [2.458, 1.23, 7.787], [3.943, 4.881, 14.202], [4.046, 6.132, 9.95], [4.621, 7.228, 5.496], [2.338, 2.967, 9.897], [8.967, 0.831, 7.175], [5.989, 5.868, 11.637], [6.318, 8.235, 10.728], [2.064, 1.871, 11.12], [7.81, 8.662, 6.792], [7.625, 8.585, 8.425], [8.377, 6.661, 10.702], [4.538, 5.352, 11.272], [6.741, 9.335, 9.601], [8.011, 5.58, 8.219], [2.859, 3.557, 5.758], [8.404, 7.239, 6.264], [7.649, 6.724, 14.734], [5.014, 1.647, 7.233], [9.273, 3.787, 12.748], [9.138, 1.894, 10.768], [6.356, 9.006, 6.16], [0.539, 3.223, 7.955], [4.599, 8.04, 7.959], [5.833, 2.707, 11.157], [9.503, 4.422, 10.189], [7.377, 7.237, 13.161], [5.016, 5.669, 5.91], [3.93, 6.607, 8.385], [5.872, 1.778, 12.452], [1.241, 7.39, 9.242], [1.406, 0.669, 10.247], [9.648, 1.973, 6.226], [4.716, 5.544, 7.488], [3.313, 1.246, 11.897], [10.43, 6.488, 8.943], [6.643, 5.344, 5.826], [5.637, 10.237, 8.749], [2.336, 6.854, 8.143], [2.965, 3.714, 7.369], [6.07, 1.26, 8.38], [7.203, 3.597, 11.291], [7.059, 7.047, 11.578], [10.417, 3.417, 6.436], [4.815, 8.59, 6.43], [8.753, 0.443, 11.416], [9.85, 0.458, 8.469], [7.478, 10.44, 10.541], [10.161, 1.153, 18.681], [1.111, 2.565, 12.216], [1.649, 7.291, 10.811], [3.967, 4.629, 5.163], [7.546, 1.38, 7.733], [0.984, 8.976, 9.035], [4.965, 8.332, 18.465], [3.644, 0.997, 6.645], [3.87, 9.921, 6.214], [9.304, 4.615, 6.206], [4.599, 3.762, 11.149], [1.226, 3.705, 5.454], [9.046, 5.817, 9.471], [8.807, 3.402, 11.26], [8.76, 9.914, 6.387], [3.258, 1.998, 5.398], [0.26, 10.278, 9.598], [8.91, 7.652, 15.131], [5.857, 2.162, 9.657], [4.377, 0.323, 15.358], [5.348, 4.241, 14.737], [2.073, 2.758, 8.321], [8.527, 8.998, 20.214], [3.235, 9.275, 22.016], [8.764, 1.206, 17.0], [10.359, 8.956, 18.209], [1.483, 8.161, 22.301], [0.494, 5.094, 14.96], [1.828, 8.255, 15.901], [6.289, 6.863, 15.638], [1.738, 2.877, 20.114], [8.693, 3.247, 17.727], [6.607, 5.001, 18.322], [3.998, 9.314, 17.568], [3.305, 1.494, 19.686], [5.337, 0.758, 17.118], [5.024, 0.562, 19.31], [10.233, 0.248, 23.404], [8.482, 4.346, 23.83], [4.981, 4.345, 23.837], [5.74, 2.792, 17.266], [8.485, 1.54, 23.779], [1.485, 9.6, 23.828], [4.867, 3.133, 20.106], [7.049, 0.84, 15.997], [0.656, 5.068, 19.419], [10.232, 9.276, 22.014], [8.482, 9.598, 23.83], [4.982, 6.788, 23.78], [3.234, 5.495, 23.406], [10.23, 1.498, 21.819], [3.235, 0.245, 23.406], [1.48, 6.79, 23.773], [7.388, 1.04, 18.666], [1.479, 1.541, 23.776], [0.283, 7.11, 15.454], [10.326, 3.159, 19.233], [3.233, 1.664, 17.597], [6.733, 0.246, 23.406], [3.235, 4.026, 22.015], [8.481, 2.91, 22.304], [3.382, 8.989, 13.255], [6.729, 4.027, 22.016], [3.235, 1.499, 21.824], [4.983, 9.597, 23.833], [1.657, 8.586, 12.421], [6.728, 6.749, 21.824], [3.525, 4.437, 17.438], [6.73, 9.277, 22.014], [9.976, 6.094, 17.084], [10.232, 6.748, 21.82], [8.482, 8.161, 22.304], [6.731, 5.495, 23.408], [9.548, 4.335, 16.165], [1.12, 8.154, 20.257], [0.07, 9.915, 19.897], [8.05, 5.126, 15.012], [5.326, 5.18, 16.804], [1.486, 4.348, 23.83], [3.234, 6.749, 21.822], [4.986, 1.54, 23.782], [10.002, 0.061, 15.932], [8.484, 6.787, 23.774], [2.409, 3.064, 16.335], [6.718, 3.175, 19.047], [10.234, 4.024, 22.015], [4.983, 8.159, 22.305], [1.484, 2.91, 22.302], [10.234, 5.496, 23.403], [8.517, 3.2, 20.197], [6.746, 9.991, 19.846], [1.945, 0.099, 19.563], [4.982, 2.909, 22.306], [6.731, 1.501, 21.822], [4.606, 6.826, 17.983], [3.066, 0.59, 13.721], [4.258, 8.276, 15.316], [0.909, 4.767, 12.7], [9.772, 6.889, 19.233], [9.89, 9.836, 10.929], [1.596, 10.195, 17.078], [3.642, 5.528, 12.669], [1.125, 10.299, 13.218], [1.77, 1.45, 15.213], [0.814, 7.206, 13.461], [5.14, 8.472, 20.092], [2.798, 3.755, 14.393], [10.384, 1.014, 14.223], [3.732, 6.061, 15.271], [9.227, 2.454, 15.314], [2.917, 5.196, 19.661], [6.41, 9.068, 18.056], [0.709, 3.368, 17.247], [7.103, 2.576, 14.139]]}, "structure_after_r2SCAN": {"cell_angstrom": [10.5, 10.5, 29.0], "elements": "O Si O Si O O O Si O O Si Si O O Si Si O Si O Si O O O O O O Si O O Si Si O Si O O O O O O O O O Si O Si Si Si Si O O O O O O O O Si Si O O O O Si Si O O Si O O O O Si O O Hf O Hf O O O O O O O Hf Hf O Hf O O O O O O O O O O O Hf O Hf O O O Hf Hf O Hf O Hf O O O O Hf O O O O O Hf Hf Hf O Hf O Hf O O O O O Hf Hf O Hf Hf Hf O Hf O Hf O O Sc Pr Pr Pr O Pr O O O O O O Sc O O Pr O O Pr", "tags": "10011010111001110001011000111001110010000001100101111000100010110011111012112111111111122212211122222221211122212221212122211111222121122221112211111111111111111111", "positions_angstrom": [[8.746, 0.806, 12.942], [8.084, 5.656, 6.59], [2.458, 1.23, 7.787], [3.931, 5.092, 14.048], [4.097, 6.193, 9.927], [4.621, 7.228, 5.496], [2.306, 3.05, 9.878], [8.967, 0.831, 7.175], [6.044, 5.883, 11.638], [6.252, 8.24, 10.658], [2.037, 1.957, 11.087], [7.81, 8.662, 6.792], [7.625, 8.585, 8.425], [8.379, 6.715, 10.657], [4.588, 5.41, 11.226], [6.74, 9.349, 9.585], [8.011, 5.58, 8.219], [2.859, 3.557, 5.758], [8.404, 7.239, 6.264], [7.639, 6.976, 14.622], [5.014, 1.647, 7.233], [9.287, 3.866, 12.674], [9.146, 1.928, 10.673], [6.356, 9.006, 6.16], [0.539, 3.223, 7.955], [4.599, 8.04, 7.959], [5.816, 2.726, 11.146], [9.524, 4.458, 10.154], [7.389, 7.432, 13.048], [5.016, 5.669, 5.91], [3.93, 6.607, 8.385], [5.855, 1.841, 12.463], [1.24, 7.382, 9.234], [1.416, 0.714, 10.222], [9.648, 1.973, 6.226], [4.716, 5.544, 7.488], [3.364, 1.391, 11.754], [10.43, 6.488, 8.943], [6.643, 5.344, 5.826], [5.637, 10.237, 8.749], [2.336, 6.854, 8.143], [2.965, 3.714, 7.369], [6.07, 1.26, 8.38], [7.214, 3.596, 11.247], [7.053, 7.11, 11.513], [10.417, 3.417, 6.436], [4.815, 8.59, 6.43], [8.768, 0.495, 11.377], [9.85, 0.458, 8.469], [7.502, 10.426, 10.534], [10.282, 1.512, 18.42], [1.092, 2.655, 12.186], [1.646, 7.245, 10.791], [3.967, 4.629, 5.163], [7.546, 1.38, 7.733], [0.984, 8.976, 9.035], [4.992, 8.609, 18.243], [3.644, 0.997, 6.645], [3.87, 9.921, 6.214], [9.304, 4.615, 6.206], [4.621, 3.826, 11.105], [1.226, 3.705, 5.454], [9.042, 5.842, 9.454], [8.821, 3.427, 11.202], [8.76, 9.914, 6.387], [3.258, 1.998, 5.398], [0.277, 10.3, 9.582], [8.876, 7.93, 15.009], [5.841, 2.157, 9.654], [4.469, 0.472, 15.183], [5.334, 4.418, 14.53], [2.073, 2.758, 8.321], [8.608, 9.29, 19.939], [3.316, 9.674, 21.734], [8.894, 1.48, 16.756], [10.399, 9.348, 17.945], [1.563, 8.56, 22.02], [0.471, 5.414, 14.732], [1.873, 8.495, 15.725], [6.267, 7.118, 15.49], [1.844, 3.23, 19.836], [8.748, 3.537, 17.507], [6.661, 5.288, 18.107], [3.983, 9.564, 17.386], [3.399, 1.836, 19.42], [5.426, 1.017, 16.882], [5.132, 0.909, 19.075], [10.314, 0.646, 23.122], [8.563, 4.744, 23.548], [5.062, 4.744, 23.556], [5.834, 3.091, 17.007], [8.565, 1.938, 23.497], [1.566, 9.998, 23.546], [4.92, 3.497, 19.834], [7.145, 1.157, 15.778], [0.773, 5.418, 19.16], [10.313, 9.674, 21.733], [8.562, 9.996, 23.548], [5.063, 7.187, 23.499], [3.315, 5.894, 23.124], [10.311, 1.897, 21.538], [3.316, 0.643, 23.125], [1.56, 7.188, 23.491], [7.513, 1.311, 18.433], [1.56, 1.94, 23.495], [0.274, 7.422, 15.277], [10.429, 3.529, 18.989], [3.348, 1.926, 17.338], [6.814, 0.644, 23.125], [3.316, 4.424, 21.734], [8.562, 3.308, 22.022], [3.416, 9.115, 13.094], [6.81, 4.425, 21.735], [3.315, 1.897, 21.542], [5.064, 9.995, 23.552], [1.684, 8.782, 12.252], [6.808, 7.148, 21.543], [3.585, 4.669, 17.24], [6.811, 9.676, 21.732], [10.0, 6.383, 16.888], [10.313, 7.146, 21.538], [8.562, 8.559, 22.022], [6.812, 5.893, 23.126], [9.58, 4.632, 15.971], [1.214, 8.549, 19.972], [0.138, 10.301, 19.624], [8.003, 5.369, 14.886], [5.383, 5.382, 16.586], [1.566, 4.746, 23.548], [3.315, 7.147, 21.541], [5.067, 1.938, 23.501], [10.129, 0.36, 15.685], [8.565, 7.185, 23.492], [2.458, 3.324, 16.134], [6.825, 3.467, 18.795], [10.315, 4.422, 21.733], [5.064, 8.557, 22.023], [1.565, 3.308, 22.021], [10.314, 5.894, 23.121], [8.606, 3.576, 19.94], [6.828, 10.29, 19.567], [2.018, 0.465, 19.297], [5.063, 3.307, 22.025], [6.812, 1.899, 21.541], [4.638, 7.084, 17.816], [3.181, 0.723, 13.572], [4.251, 8.481, 15.189], [0.92, 4.988, 12.542], [9.939, 7.28, 19.013], [9.924, 9.876, 10.926], [1.71, 10.499, 16.853], [3.618, 5.697, 12.523], [1.223, 10.496, 13.076], [1.906, 1.675, 15.028], [0.755, 7.477, 13.286], [5.219, 8.804, 19.849], [2.735, 4.022, 14.206], [10.514, 1.346, 13.976], [3.758, 6.258, 15.122], [9.341, 2.738, 15.123], [3.069, 5.494, 19.417], [6.402, 9.397, 17.763], [0.766, 3.684, 17.009], [7.19, 2.841, 14.006]]}, "notes_on_the_results": {"known_limit": "Where our DFT code holds a lanthanide's 4f shell in the core, it uses pslibrary's PAW files with an added f projector. That projector was set by agreement with VASP, so a repeat in VASP isn't wholly independent. "}, "run_times": ["melt and quench of 2 cells with the learned potential PET-MAD, 64 runs (164 atoms): 2,229 to 6,141 s each on 4 vCPUs (AMD EPYC, Intel Xeon).", "r²SCAN relaxation in our DFT code, 128 runs (164 atoms): 141 to 1,591 s each on 16 vCPUs (AMD EPYC, Intel Xeon).", "HSE06 single point in our DFT code, 4 runs (164 atoms): 401 to 1,098 s each on 16 vCPUs (AMD EPYC, Intel Xeon)."]}